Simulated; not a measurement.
{"material": "Cd on AlN(10-10)", "family": "contacts to nitride semiconductors", "design": {"semiconductor": "AlN", "face": "(10-10)", "contact": "Cd"}, "name": "Cd on AlN(10-10)", "semiconductor": "AlN", "semiconductor_face": "(10-10)", "contact": "Cd", "contact_structure": "hcp", "contact_space_group": "P6_3/mmc", "spin": "none, so any magnetic order is left out", "terminating_element": null, "segregated_element": null, "method": "Periodic cells of alternating semiconductor and contact, each with two interfaces and its own orientation of the contact, which takes the strain. The learned potential PET-MAD chose each cell's endings and arrangement. Our DFT code then relaxed all but the semiconductor's middle in r²SCAN (PAW, 480 eV). A barrier joins r²SCAN's Fermi level to the bulk's HSE06 band edges through the electrostatic potential in that middle, with spin–orbit coupling in the valence edge. It and the interface energy are means of the cell's two interfaces. The interface energy is against the bulk semiconductor and the strained contact, whose strain energy is the learned potential's, at the chemical potentials given, which are in the middle of any range that is left free, and against the pure element for any added atoms. That with no reservoir has each cell at the potentials that favour it least, of those that the two crystals allow. A relaxation has settled once its forces are under 0.12 eV/Å and the next step promises under 0.03 eV, or once they are under 0.35 eV/Å and two steps have gained under 0.03 eV.", "check_against_measurements": {"summary": "This method failed its comparison with measurements on such contacts. Against published electron barriers of 13 contacts on GaN and AlN, it was 1.16 eV off (root mean square), though studies of n-type and p-type layers differ by more than that among themselves. Within one study, the difference between two contacts was 1.00 eV off, which is worse than the 0.42 eV of predicting none. AlGaN₂, BN, most compounds and interface energies are unchecked. That comparison came before the search was made to favour stoichiometric faces, and a rerun of most of its cases was still worse than predicting none. The calculated gaps of GaN and AlN are 3.15 and 5.61 eV, against a measured 3.43 (Liu et al., MRS Proceedings) and 6.02 (Physical Review B 82, 075208, 2010). So these values are this method's, and aren't known to be a real contact's.", "properties": {}}, "notes": ["with one cell, the barrier is that of the arrangement found, and another search could give a different one", "every interface is clean and at 0 K; the search lets the outer 3 to 4 Å of each crystal mix, which for a reactive metal can take up most or all of the contact, as that may be only 11 Å thick", "the search is short and can miss the lowest arrangement, and the barriers have no image lowering or band bending", "the k-mesh is shifted to leave out the zone's centre, so states at a band's very edge aren't sampled; a negative barrier means that the Fermi level lies in the band, and its size is rough", "VASP supplied the band edges' small steps from the k-mesh to the true extrema, and the spin–orbit shift", "in choosing the cells, any more or less N than a stoichiometric face has was priced at whichever end of the semiconductor's range of chemical potentials favours it least"], "electron_barrier_eV": 2.76, "hole_barrier_eV": 2.85, "hse06_band_gap_eV": 5.61, "interface_energy_J_per_m2": 1.83, "interface_energy_with_no_reservoir_J_per_m2": 1.83, "values_are": "means over the cells", "cells_without_a_result": 0, "barrier_standard_error_eV": 0.27, "barrier_standard_error_is": "from the 0.27 eV by which such a contact's cells usually scatter", "chemical_potentials_against_the_elements_eV": {"Al": -1.63, "N": -1.63, "Cd": 0.0}, "cells": [{"contact_face": "(0001)", "contact_strains_percent": [4.7, -3.2], "area_angstrom2": 30.9, "formula": "Al36Cd24N36", "electron_barrier_eV": 2.76, "hole_barrier_eV": 2.85, "interface_energy_J_per_m2": 1.83, "k_mesh": [6, 6, 1], "largest_force_eV_per_angstrom": 0.106, "relaxation_settled": true, "thickest_mixed_layer_angstrom": 0.0, "contact_atoms": 24, "contact_atoms_over_3.6_angstrom_from_the_semiconductors": 16, "structure_from_the_learned_potential": {"lattice_angstrom": [[3.106, 4.974, 0.0], [-3.106, 4.974, 0.0], [-1.566, -1.008, 41.634]], "species": ["Cd", "Cd", "Cd", "Cd", "Cd", "Cd", "Cd", "Cd", "Al", "Al", "N", "N", "N", "N", "Al", "Al", "Al", "Al", "N", "N", "N", "N", "Al", "Al", "Al", "N", "Al", "N", "Al", "N", "Al", "N", "Al", "N", "Al", "N", "Al", "N", "Al", "N", "Al", "N", "Al", "N", "Al", "N", "Al", "N", "Al", "N", "Al", "N", "Al", "N", "Al", "N", "Al", "N", "Al", "N", "Al", "N", "Al", "N", "Al", "Al", "N", "N", "N", "N", "Al", "Al", "Al", "Al", "N", "N", "N", "N", "Al", "Al", "Cd", "Cd", "Cd", "Cd", "Cd", "Cd", "Cd", "Cd", "Cd", "Cd", "Cd", "Cd", "Cd", "Cd", "Cd", "Cd"], "cartesian_positions_angstrom": [[0.0, 5.368, -16.8], [0.001, 0.396, -16.799], [1.553, 2.873, -16.122], [-1.554, 2.873, -16.116], [1.549, 5.179, -14.01], [-1.553, 5.18, -14.01], [-0.001, 7.605, -13.353], [-0.0, 2.626, -13.352], [-0.002, 4.928, -11.138], [-0.002, 9.902, -11.138], [-0.001, 8.068, -11.136], [-0.001, 3.095, -11.136], [1.551, 5.582, -10.339], [-1.555, 5.582, -10.339], [1.552, 7.474, -10.313], [-1.554, 7.474, -10.312], [1.552, 4.972, -8.496], [-1.554, 4.972, -8.496], [-1.554, 3.081, -8.517], [1.552, 3.081, -8.517], [-0.001, 5.572, -7.632], [-0.001, 0.599, -7.632], [-0.0, 2.498, -7.616], [-0.0, 7.472, -7.616], [0.0, 4.986, -5.818], [-0.0, 3.088, -5.832], [0.0, 0.012, -5.818], [-0.0, 8.062, -5.832], [-1.553, 2.501, -4.931], [1.553, 5.576, -4.931], [1.553, 2.501, -4.931], [-1.553, 5.576, -4.931], [1.553, 4.988, -3.138], [1.553, 3.089, -3.138], [-1.553, 4.988, -3.138], [-1.553, 3.089, -3.138], [0.0, 2.501, -2.242], [0.0, 0.602, -2.242], [0.0, 7.475, -2.242], [0.0, 5.576, -2.242], [0.0, 0.014, -0.448], [0.0, 8.062, -0.448], [0.0, 4.988, -0.448], [0.0, 3.089, -0.448], [1.553, 2.501, 0.448], [-1.553, 5.576, 0.448], [-1.553, 2.501, 0.448], [1.553, 5.576, 0.448], [-1.553, 4.988, 2.242], [-1.553, 3.089, 2.242], [1.553, 4.988, 2.242], [1.553, 3.089, 2.242], [0.0, 7.475, 3.138], [0.0, 5.576, 3.138], [0.0, 2.501, 3.138], [0.0, 0.602, 3.138], [0.0, 4.988, 4.931], [0.0, 3.089, 4.931], [0.0, 0.014, 4.931], [0.0, 8.062, 4.931], [-1.553, 2.5, 5.818], [1.553, 5.576, 5.832], [1.553, 2.5, 5.818], [-1.553, 5.576, 5.832], [1.554, 4.987, 7.615], [-1.552, 4.987, 7.615], [-1.552, 3.088, 7.632], [1.554, 3.088, 7.632], [0.001, 5.57, 8.517], [0.001, 0.597, 8.517], [0.001, 2.488, 8.496], [0.001, 7.461, 8.496], [0.001, 4.992, 10.313], [0.001, 9.966, 10.313], [0.001, 8.074, 10.338], [0.001, 3.1, 10.338], [1.553, 5.587, 11.137], [-1.552, 5.587, 11.137], [1.554, 7.42, 11.137], [-1.552, 7.42, 11.137], [1.556, 5.12, 13.354], [-1.551, 5.12, 13.354], [-0.005, 7.675, 14.014], [-0.005, 2.7, 14.016], [-0.004, 5.383, 16.119], [-0.004, 0.411, 16.135], [1.546, 2.914, 16.794], [-1.561, 2.914, 16.794], [-0.011, 1.953, 19.377], [-1.563, 4.468, 19.425], [1.542, 4.468, 19.425], [-0.011, 6.927, 19.378], [-0.005, 3.492, 22.22], [-1.557, 6.014, 22.25], [1.548, 6.014, 22.25], [-0.005, 8.466, 22.219]]}, "structure_relaxed_in_r2scan": {"lattice_angstrom": [[3.106, 4.974, 0.0], [-3.106, 4.974, 0.0], [-1.557, -2.084, 41.434]], "species": ["Cd", "Cd", "Cd", "Cd", "Cd", "Cd", "Cd", "Cd", "Al", "Al", "N", "N", "N", "N", "Al", "Al", "Al", "Al", "N", "N", "N", "N", "Al", "Al", "Al", "N", "Al", "N", "Al", "N", "Al", "N", "Al", "N", "Al", "N", "Al", "N", "Al", "N", "Al", "N", "Al", "N", "Al", "N", "Al", "N", "Al", "N", "Al", "N", "Al", "N", "Al", "N", "Al", "N", "Al", "N", "Al", "N", "Al", "N", "Al", "Al", "N", "N", "N", "N", "Al", "Al", "Al", "Al", "N", "N", "N", "N", "Al", "Al", "Cd", "Cd", "Cd", "Cd", "Cd", "Cd", "Cd", "Cd", "Cd", "Cd", "Cd", "Cd", "Cd", "Cd", "Cd", "Cd"], "cartesian_positions_angstrom": [[-0.002, 5.272, -16.745], [-0.002, 0.299, -16.745], [1.551, 2.771, -16.053], [-1.554, 2.771, -16.053], [1.551, 5.201, -13.972], [-1.555, 5.201, -13.972], [-0.002, 7.643, -13.366], [-0.001, 2.669, -13.366], [-0.0, 4.938, -11.166], [-0.0, 9.911, -11.166], [-0.0, 8.081, -11.12], [-0.0, 3.108, -11.12], [1.553, 5.585, -10.336], [-1.553, 5.585, -10.336], [1.552, 7.48, -10.322], [-1.553, 7.48, -10.322], [1.553, 4.976, -8.519], [-1.553, 4.976, -8.519], [-1.553, 3.084, -8.505], [1.553, 3.084, -8.505], [-0.0, 5.572, -7.629], [-0.0, 0.598, -7.629], [-0.0, 2.5, -7.624], [-0.0, 7.473, -7.624], [-0.0, 4.985, -5.831], [-0.0, 3.086, -5.825], [-0.0, 0.011, -5.831], [-0.0, 8.06, -5.825], [-1.553, 2.501, -4.931], [1.553, 5.576, -4.931], [1.553, 2.501, -4.931], [-1.553, 5.576, -4.931], [1.553, 4.988, -3.138], [1.553, 3.089, -3.138], [-1.553, 4.988, -3.138], [-1.553, 3.089, -3.138], [0.0, 2.501, -2.242], [0.0, 0.602, -2.242], [0.0, 7.475, -2.242], [0.0, 5.576, -2.242], [0.0, 0.014, -0.448], [0.0, 8.062, -0.448], [0.0, 4.988, -0.448], [0.0, 3.089, -0.448], [1.553, 2.501, 0.448], [-1.553, 5.576, 0.448], [-1.553, 2.501, 0.448], [1.553, 5.576, 0.448], [-1.553, 4.988, 2.242], [-1.553, 3.089, 2.242], [1.553, 4.988, 2.242], [1.553, 3.089, 2.242], [0.0, 7.475, 3.138], [0.0, 5.576, 3.138], [0.0, 2.501, 3.138], [0.0, 0.602, 3.138], [0.0, 4.988, 4.931], [0.0, 3.089, 4.931], [0.0, 0.014, 4.931], [0.0, 8.062, 4.931], [-1.553, 2.499, 5.832], [1.553, 5.574, 5.826], [1.553, 2.499, 5.832], [-1.553, 5.574, 5.826], [1.553, 4.989, 7.626], [-1.553, 4.989, 7.626], [-1.553, 3.087, 7.632], [1.553, 3.087, 7.631], [-0.0, 5.573, 8.508], [-0.0, 0.6, 8.508], [-0.0, 2.492, 8.522], [-0.0, 7.465, 8.522], [-0.0, 4.999, 10.328], [-0.0, 9.973, 10.328], [-0.0, 8.077, 10.339], [-0.0, 3.103, 10.339], [1.553, 5.6, 11.126], [-1.553, 5.6, 11.126], [1.553, 7.43, 11.169], [-1.553, 7.43, 11.169], [1.552, 5.146, 13.382], [-1.555, 5.146, 13.382], [-0.002, 7.68, 13.988], [-0.002, 2.707, 13.988], [-0.003, 5.367, 16.113], [-0.003, 0.394, 16.115], [1.549, 2.893, 16.757], [-1.557, 2.893, 16.757], [-0.006, 2.038, 19.362], [-1.559, 4.564, 19.363], [1.546, 4.564, 19.363], [-0.006, 7.011, 19.362], [-0.006, 3.633, 21.989], [-1.56, 6.1, 22.326], [1.546, 6.1, 22.325], [-0.007, 8.606, 21.989]]}}], "run_times": ["structure search with the learned potential PET-MAD (96 atoms): 451 s on 16 vCPUs (Intel Xeon).", "r²SCAN relaxation in our DFT code (96 atoms): 270 s on 16 vCPUs (AMD EPYC).", "r²SCAN single point in our DFT code (96 atoms): 189 s on 16 vCPUs (AMD EPYC)."]}